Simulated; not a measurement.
{"formula": "Sc2MnIr5B2", "space_group": "P4/mbm", "property": "Bader charges", "method": {"name": "r²SCAN, with Bader's analysis of the density", "program": "our DFT code", "known_error": "In our tests on over 100 crystals, our DFT code's and VASP's mean charges of an element differed by 0.01 e in the median, and by about 0.3 e at most, in perchlorates, where our DFT code's match a calculation with all the electrons."}, "notes": ["Sites are numbered by element in the order of the structure's list, and are given only where an element's atoms differ by 0.05 e or more.", "A Bader charge is not an oxidation state: in a salt it's usually smaller, and in an alloy it also counts how the atoms share the space.", "Our own script averages the atoms' charges, and gives any maximum of the density on a bond between two like atoms of a non-metal or metalloid to those atoms.", "Electrons between the atoms, as in an electride, count as an atom's unless the density has a maximum there.", "The values leave out spin–orbit coupling.", "The remaining notes are on the crystal's structure and ground state.", "r²SCAN can give a metal moments that are too large, or that the real one lacks, and can choose the wrong order."], "values": {"mean_charges_e": {"Sc": 1.69, "Mn": 0.88, "Ir": -0.89, "B": 0.09}, "charges_of_unlike_sites_e": {"Ir1": -0.71, "Ir2": -0.93}, "mean_basin_volumes_Å3": {"Sc": 9.4, "Mn": 9.8, "Ir": 18.5, "B": 6.5}}, "structure": {"cell": {"a": 9.395, "c": 3.038}, "sites": [["Sc", "4g", 0.1765, 0.6765, 0], ["Mn", "2a", 0, 0, 0], ["Ir", "2c", 0, 0.5, 0.5], ["Ir", "8j", 0.0702, 0.2179, 0.5], ["B", "4g", 0.3754, 0.8754, 0]], "relaxed_in": "r²SCAN", "starting_structure": "a calculated one from the Materials Project"}, "ground_state": {"method": "r²SCAN", "program": "our DFT code", "energy_above_hull_meV_per_atom": 0, "magnetic_order": "antiferromagnetic"}, "run_times": {"this_property": ["Our DFT code, r²SCAN single point with Bader charges (20 atoms, 324 k-points, spin-polarised): 64 s on 16 vCPUs (Intel Xeon)."]}}